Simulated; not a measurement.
{"what": "The passage of one Cs atom through monolayer GaSe with no defect.", "series": ["Metals through monolayer GaSe with no defect (the metal changes)", "Cs through openings in monolayer GaSe (the opening changes)", "Cs through sheets with no defect (the sheet changes)"], "method": "Plane-wave PAW DFT in our DFT code, with a smooth cutoff about 450 eV, Gaussian smearing of 0.01 eV, a dipole correction and a search for lower electronic states at each minimum and top. Structures, and every value that names no other method, are from r²SCAN+rVV10 on Γ alone, at its own lattice constant. The values of HSE06+rVV10, rev-vdW-DF2, RPBE are single points at those structures, and not their own minima or saddles. HSE06's rVV10 has our DFT code's own fitted damping. RPBE has no dispersion. Each value under energies includes the change that r²SCAN+rVV10 gave on a Γ-centred 3×3 k-mesh. The periodic cell is neutral, with one guest, and the sheet free-standing, with no substrate, metal film or field. Energies are static, with no zero-point or thermal terms, and with collinear spin and no spin–orbit coupling.", "search": "The learned potential PET-MAD-S 1.6 proposed the structures: it dropped the atom on up to ten spots of each face (or of one, where they're alike) and put it at 16 random places in the sheet, all within 2.8 Å of the cell's middle, and relaxed 15 ways through, of which 3 had their minima relaxed in DFT. The minima and tops given here were then relaxed in r²SCAN+rVV10, with every atom free and the cell fixed, the tops by a climbing elastic band. The atom was also dropped on any of the usual sites that those lacked in r²SCAN+rVV10 itself. The path is the lowest over all those hops, which may be joined through copies by symmetry. Hops that looked far lower than the highest weren't climbed. No path was tried on which the atom stays behind in place of one of the sheet's, so a lower route may exist.", "lab_check": "The barriers are unchecked, as we found no measured one for a metal's passage through a known opening. Against related measurements, mostly on supported sheets or bulk crystals, r²SCAN+rVV10 missed two of our marks. Taking a top under the free atom's energy plus 0.3 eV as passable, it gave 4 of 5 reported outcomes (3 of them inferred with DFT's help), but not the only one that was blocked, Au at bilayer silica. For K on graphene it gave a binding 46% (0.46 eV) stronger, and a height just over 7% lower, than those on graphite, against marks of 25% and 7%. It met our marks on 6 bond lengths in graphene's holes (1.2% off on average; 4 are EXAFS fits of N-doped carbon powders) and on adatoms' sites and magnetism (5 of 6 right, but not Co's site).", "known_errors": "The search can miss a lower path or minimum. A second one, with other random starts and twice the effort, moved 5 of 58 random cases' barriers by over 0.1 eV: one down by 0.4 eV (53%), and four up by 8 to 14%. Another learned potential led DFT to a barrier over 0.1 eV lower in 2 of 27 (by 4 to 5%), and to such a deeper minimum in 1 of 28 (by 7% of its binding). Cells about twice as large moved 10 barriers by 0.05 eV on average (1.5% of their mean, but 45% of the smallest), and their binding energies by up to 7%, though the cases that depend most on the k-mesh weren't among them. In 4 cases VASP, on the same structures, differed by up to 0.02 eV in the barrier (at most 8%) and up to 0.13 eV in the binding energy (29% of that one).", "definitions": "A minimum counts if the guest has pulled none of the sheet's atoms from its place, or else only where no other was found. A landing is the lowest such one that an atom dropped from that side relaxed into, which can lie within the sheet, or at which the proposed paths stopped at over 2.9 Å from the middle on that side, if the way from there has the same top. A barrier is the path's top over that landing, so it leaves out the energy to get away again afterwards. The binding energy is the free atom's and the empty sheet's, less that of the deepest minimum that counts, which needn't lie on the path. A height is over the sheet's middle plane, as that lies about the atom. The solid metal is bcc Cs. An atom is out of its place if it has lost over half of its bonds or, except at a landing, if the guest has taken its site. Such exchanges weren't searched for, and can lie much deeper.", "doubts": ["Some of these results are doubtful; see the notes after them."], "empty_sheet": {"cell": "Ga32Se32", "unstrained_lattice_constant_A": 3.751, "faces_are_alike": true, "widest_straight_channel_radius_to_the_nuclei_A": 2.17, "cell_moment_muB": {"r²SCAN+rVV10": 0.0, "HSE06+rVV10": 0.0, "rev-vdW-DF2": 0.0, "RPBE": 0.0}, "highest_filled_and_lowest_empty_level_from_the_upper_vacuum_eV": {"r²SCAN+rVV10": [-6.15, -3.47], "HSE06+rVV10": [-6.45, -3.37]}}, "free_atom_moment_muB": {"r²SCAN+rVV10": 1.0, "HSE06+rVV10": 1.0, "rev-vdW-DF2": 1.0, "RPBE": 1.0}, "energies": {"barrier_from_above_eV": {"r²SCAN+rVV10": 4.71, "HSE06+rVV10": 4.42, "rev-vdW-DF2": 4.49, "RPBE": 4.51}, "binding_energy_eV": {"r²SCAN+rVV10": 1.33, "HSE06+rVV10": 1.26, "rev-vdW-DF2": 1.45, "RPBE": 0.92}, "top_over_the_free_atom_eV": {"r²SCAN+rVV10": 3.38, "HSE06+rVV10": 3.16, "rev-vdW-DF2": 3.03, "RPBE": 3.58}, "deepest_minimum_over_the_solid_metal_eV": {"r²SCAN+rVV10": -0.55}, "top_over_the_solid_metal_eV": {"r²SCAN+rVV10": 4.16}}, "agreement": {"barrier_from_above": "The 4 functionals span 0.29 eV (6% of r²SCAN+rVV10's value), and agree on the sign.", "binding_energy": "The 4 functionals span 0.53 eV (40% of r²SCAN+rVV10's value), and agree on the sign.", "top_over_the_free_atom": "The 4 functionals span 0.55 eV (16% of r²SCAN+rVV10's value), and agree on the sign."}, "rates": {"about": "log₁₀ of the passages a second of an atom at the upper landing, by Arrhenius's law with an assumed, and not calculated, attempt frequency of 10¹³ per second. It leaves out getting away on the far side, and the atom's leaving by easier ways.", "at_100_C": {"r²SCAN+rVV10": -50.6, "HSE06+rVV10": -46.7, "rev-vdW-DF2": -47.6, "RPBE": -47.9, "spread_in_decades": 3.9}, "at_400_C": {"r²SCAN+rVV10": -22.3, "HSE06+rVV10": -20.1, "rev-vdW-DF2": -20.6, "RPBE": -20.8, "spread_in_decades": 2.2}}, "landing_from_above": {"height_A": 5.16, "nearest_neighbours_A": {"Se": [3.55, 3.55, 3.56]}, "guest_hirshfeld_moment_muB": 0.03, "guest_bader_charge_e": 0.88, "largest_move_of_a_sheet_atom_A": 0.06, "cell_moment_muB": {"r²SCAN+rVV10": 1.0, "HSE06+rVV10": 1.0, "rev-vdW-DF2": 0.89, "RPBE": 0.99}, "about_the_moments": "On the finer k-mesh r²SCAN+rVV10 gives the cell 0.16 μB, so these moments, and the splitting of any levels, come partly from the coarser one.", "highest_filled_and_lowest_empty_level_from_the_upper_vacuum_eV": {"r²SCAN+rVV10": [-2.2, -2.13], "HSE06+rVV10": [-2.29, -2.14]}}, "top_of_the_path": {"height_A": 2.77, "nearest_neighbours_A": {"Se": [3.04, 3.06, 3.06]}, "guest_hirshfeld_moment_muB": 0.06, "guest_bader_charge_e": 0.74, "sheet_bonds_opened": ["Ga–Se from 2.46 to 7.47 Å", "Ga–Ga from 2.43 to 7.23 Å", "Ga–Se from 2.46 to 5.87 Å"], "largest_move_of_a_sheet_atom_A": 5.43, "cell_moment_muB": {"r²SCAN+rVV10": 1.0, "HSE06+rVV10": 1.0, "rev-vdW-DF2": 1.0, "RPBE": 1.0}, "highest_filled_and_lowest_empty_level_from_the_upper_vacuum_eV": {"r²SCAN+rVV10": [-5.1, -4.26], "HSE06+rVV10": [-5.46, -4.12]}, "energy_of_bending_the_sheet_alone_eV": 6.11}, "path": {"about": "From above to below, in r²SCAN+rVV10, without the finer mesh. Energies count from the landing from above, and the images' include the smearing's entropy.", "steps": [{"minimum_eV": 0.0, "height_A": 5.16, "nearest_neighbours_A": {"Se": [3.55, 3.55, 3.56]}}, {"hop": "not climbed, as it looked far lower than the highest"}, {"minimum_eV": 1.11, "height_A": 5.25, "nearest_neighbours_A": {"Se": [3.46, 3.68, 3.71], "Ga": [3.54]}}, {"hop": "not climbed, as it looked far lower than the highest"}, {"minimum_eV": 1.48, "height_A": 4.91, "nearest_neighbours_A": {"Se": [3.4, 3.42, 3.69]}}, {"hop": "climbed", "top_eV": 4.34, "images_height_A": [4.91, 4.83, 4.03, 2.77, 1.64, 0.26, 0.14, 0.15, -0.12], "images_eV": [1.48, 1.61, 3.01, 4.34, 3.64, 2.58, 2.62, 2.27, 2.01], "images_cell_moment_muB": [1.0, 1.0, 1.0, 1.0, 1.0, 1.0, 1.0, 1.0, 1.0]}, {"minimum_eV": 2.01, "height_A": -0.12, "nearest_neighbours_A": {"Se": [3.44, 3.44, 3.44, 3.63, 3.63, 3.64], "Ga": [3.46]}}, {"hop": "climbed", "top_eV": 4.34, "images_height_A": [-0.12, -0.16, -0.13, -1.38, -2.77, -4.59, -4.93, -5.02, -5.25], "images_eV": [2.01, 2.45, 2.51, 3.52, 4.34, 2.03, 1.47, 1.57, 1.11], "images_cell_moment_muB": [1.0, 1.0, 1.0, 1.0, 1.0, 1.0, 1.0, 1.0, 1.0], "its_dips_relaxed": [{"minimum_eV": 1.47, "height_A": -4.94, "nearest_neighbours_A": {"Se": [3.43, 3.45, 3.6]}}]}, {"minimum_eV": 1.11, "height_A": -5.25, "nearest_neighbours_A": {"Se": [3.46, 3.68, 3.71], "Ga": [3.54]}}, {"hop": "not climbed, as it looked far lower than the highest"}, {"minimum_eV": 0.0, "height_A": -5.16, "nearest_neighbours_A": {"Se": [3.55, 3.55, 3.56]}}], "higher_paths_tops_eV": [4.83, 4.87]}, "structures": {"about": "Cartesian positions in Å, from r²SCAN+rVV10, of the guest and of 24 of the sheet's atoms about its way.", "cell": [[15.003, 0.0, 0.0], [-7.501, 12.993, 0.0], [0.0, 0.0, 19.0]], "empty": ["Ga 0.00 2.17 1.22", "Ga 0.00 2.17 -1.22", "Se 1.88 1.08 2.37", "Se 1.88 1.08 -2.37", "Se 0.00 4.33 2.37", "Se 0.00 4.33 -2.37", "Ga 1.88 -1.08 1.22", "Ga 1.88 -1.08 -1.22", "Ga -3.75 -4.33 1.22", "Ga -3.75 -4.33 -1.22", "Ga -5.63 -1.08 1.22", "Ga -5.63 -1.08 -1.22", "Se -3.75 -2.17 2.37", "Se -3.75 -2.17 -2.37", "Ga -3.75 2.17 1.22", "Ga -3.75 2.17 -1.22", "Se -1.88 1.08 2.37", "Se -1.88 1.08 -2.37", "Ga 0.00 -4.33 1.22", "Ga 0.00 -4.33 -1.22", "Ga -1.88 -1.08 1.22", "Ga -1.88 -1.08 -1.22", "Se 0.00 -2.17 2.37", "Se 0.00 -2.17 -2.37"], "landing_from_above": ["Cs -0.01 0.00 5.12", "Ga 0.00 2.20 1.17", "Ga 0.00 2.18 -1.26", "Se 1.89 1.09 2.32", "Se 1.88 1.09 -2.38", "Se 0.00 4.32 2.39", "Se 0.00 4.35 -2.38", "Ga 1.90 -1.10 1.18", "Ga 1.88 -1.09 -1.26", "Ga -3.75 -4.33 1.23", "Ga -3.75 -4.33 -1.21", "Ga -5.63 -1.08 1.23", "Ga -5.63 -1.08 -1.21", "Se -3.74 -2.16 2.39", "Se -3.77 -2.17 -2.38", "Ga -3.80 2.20 1.20", "Ga -3.76 2.17 -1.23", "Se -1.89 1.09 2.31", "Se -1.88 1.09 -2.39", "Ga 0.00 -4.39 1.20", "Ga 0.00 -4.34 -1.23", "Ga -1.90 -1.10 1.17", "Ga -1.88 -1.09 -1.26", "Se 0.00 -2.18 2.32", "Se 0.00 -2.18 -2.38"], "top_of_the_path": ["Cs -1.79 -0.93 2.71", "Ga -0.03 2.30 1.31", "Ga 0.01 2.23 -1.14", "Se 1.91 1.14 2.33", "Se 1.88 1.12 -2.30", "Se 0.15 4.54 2.25", "Se 0.02 4.34 -2.44", "Ga 1.93 -1.11 1.30", "Ga 1.90 -1.05 -1.15", "Ga -3.71 -4.19 1.11", "Ga -3.70 -4.22 -1.31", "Ga -5.65 -1.11 1.22", "Ga -5.57 -1.07 -1.23", "Se -4.38 -2.56 2.78", "Se -3.74 -2.09 -2.51", "Ga -3.62 2.29 1.30", "Ga -3.67 2.23 -1.14", "Se -1.83 2.11 2.87", "Se -1.83 1.17 -2.39", "Ga 0.14 -4.22 1.28", "Ga 0.06 -4.25 -1.17", "Ga -4.44 -4.74 4.30", "Ga -1.85 -1.03 -1.33", "Se 0.80 -2.55 2.83", "Se 0.07 -2.12 -2.40"]}, "notes_on_the_results": {"doubts": ["The finer k-mesh moved r²SCAN+rVV10's barrier from 4.34 to 4.71 eV, so it probably depends on the cell's size too. On that mesh the guest leaves a band partly filled, which at this coverage costs an energy that a lone atom wouldn't pay."]}, "run_times": ["relaxation with r²SCAN+rVV10 in our DFT code (4 atoms): 10 s on 8 vCPUs (AMD EPYC).", "starting structures, relaxed by the learned potential PET-MAD-S 1.6 (64 atoms): 26 s on 4 vCPUs (AMD EPYC).", "r²SCAN+rVV10 relaxations in our DFT code, with searches for lower electronic states, 12 runs (64 to 65 atoms): 45 to 546 s each on 16 vCPUs (AMD EPYC, Intel Xeon).", "a search for resting places and paths, by the learned potential PET-MAD-S 1.6 (65 atoms): 1,405 s on 8 vCPUs (AMD EPYC).", "r²SCAN+rVV10 climbing elastic band in our DFT code, with a search for lower electronic states at its top, 7 runs (65 atoms): 751 to 5,060 s each on 16 vCPUs (AMD EPYC, Intel Xeon).", "single points in our DFT code, with searches for lower electronic states, by r²SCAN+rVV10, rev-vdW-DF2, RPBE, 4 runs (1 to 65 atoms): 65 to 399 s each on 16 vCPUs (AMD EPYC).", "HSE06+rVV10 single point in our DFT code, started from r²SCAN+rVV10's, with searches for lower electronic states, 2 runs (65 atoms): 24 to 34 s each on one H100.", "single points in our DFT code, with searches for lower electronic states, by r²SCAN+rVV10 (64 atoms): 231 s on 16 vCPUs (AMD EPYC).", "HSE06+rVV10 single point in our DFT code, started from r²SCAN+rVV10's, with searches for lower electronic states, 2 runs (1 to 64 atoms): 24 to 26 s each on one H200.", "r²SCAN+rVV10 relaxation of the solid metal in our DFT code (1 atoms): 25 s on 8 vCPUs (Intel Xeon)."]}